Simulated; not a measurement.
{"formula": "YAl2", "space_group": "Fd-3m", "property": "the elastic constants, and the bulk, shear and Young's moduli", "method": {"name": "small strains, starting from the crystal as relaxed in rev-vdW-DF2", "program": "VASP 6.6.1", "run_in": "rev-vdW-DF2", "as_run": ["VASP strained the relaxed crystal, in rev-vdW-DF2."], "in_general": "The cell is strained slightly along each independent direction, its atoms are relaxed, and the elastic constants are read from the stresses, in the ground state's own method and magnetic order. The moduli are Hill's means for a dense polycrystal at 0 K. They say how a perfect crystal gives at first, and nothing of when it yields or breaks. Our DFT code, VASP or ABINIT gives the forces and stresses, and our own scripts fit the constants to them. Outside our DFT code they also relax the atoms, and they correct VASP's stress for its cutoff."}, "notes": ["VASP strained the relaxed crystal, in rev-vdW-DF2."], "values": {"bulk_modulus_in_GPa": 82, "shear_modulus_in_GPa": 63, "Young's_modulus_in_GPa": 150}, "structure": {"origin_choice": 2, "cell": {"a": 7.844}, "sites": [["Y", "8a", 0.125, 0.125, 0.125], ["Al", "16d", 0.5, 0.5, 0.5]], "relaxed_in": "rev-vdW-DF2", "starting_structure": "a calculated one from the Materials Project"}, "notes_on_the_results": {"notes": ["Elastic constants in GPa (atoms relaxed under strains of about 2%): C₁₁ = 177, C₁₂ = 34.7, C₄₄ = 57.7.", "A polycrystal, by Hill's mean: bulk modulus 82.0 GPa, shear modulus 62.6 GPa, Young's modulus 150 GPa, Poisson's ratio 0.20."]}, "run_times": {"this_calculation": ["The learned potential PET-OMat, finite-difference Hessian to precondition DFT's relaxation, 2 runs (6 atoms): 9 to 10 s each on 4 vCPUs (AMD EPYC).", "VASP, rev-vdW-DF2 relaxation in a fixed cell for the elastic constants, 2 runs (6 atoms, 12×12×12 k-mesh, 3 steps): 5.6 to 5.8 min each on 16 vCPUs (AMD EPYC).", "Together these used 3.0 vCPU-hours."]}}